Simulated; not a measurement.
{"material": "amorphous SiO₂/largely crystalline HfO₂ with an oxide layer of 50% Li and 50% U", "family": "dipole layers between amorphous silica and largely crystalline hafnia", "design": {"dopant": "Li", "codopant": "U", "share": 50}, "added_cations_1e14_per_cm2": {"Li": 3.63, "U": 3.63}, "method": "Learned potentials made this structure. NEP89 quenched the two films, and PET-MAD relaxed them, and then, with every mass set to 25 u, melted the middle of the stack at 5000 K, held it at 3200 K for 4.5 ps, cooled it to 1400 K in 9 ps and then to 100 K, and relaxed it. r²SCAN at 500 eV (PAW, Γ point, dipole correction) then relaxed it for up to 12 steps, towards 0.12 eV/Å. Atoms tagged 0 stayed where the potentials put them, and those tagged 2 moved as one body. The undoped stacks' and crystalline oxides' values were calculated beforehand in the DFT code, with the same PAW files. A threshold shift is the vacuum step of a blank, which is the same stack with a layer of HfO₂, less this stack's.", "check_against_measurements": "This method missed its check: for six elements, differences between mean shifts were 0.32 V off, where 0.25 was allowed and predicting no change gives 0.44. That supports a large change's direction, and not its size. The other quantities are unchecked. No measured shift was compared for Li. No measured shift was compared for U.", "limits": "There is no silicon channel, gate metal or fixed charge, and the layer was put at the interface by hand. The potentials have no explicit long-range electrostatics. PET-MAD's energies favour large dipoles more than r²SCAN's do, so it probably exaggerates differences between layers. The slab's free faces can set its gap. The melt's height is fixed by an assumed volume for each oxide, which the added thickness mostly repeats.", "note": "This is one small glass. Its step scatters from glass to glass by 0.6 to 1.2 V, depending on the layer, so only the mean of many is a prediction. A state's shares are as the DFT code divides it among the atoms, and another division would give other shares.", "zero_of_the_shifts": "The blank only adds HfO₂ to HfO₂, which should shift nothing, yet its vacuum step lies 0.26 ± 0.05 V from that of the stack with no layer, for an unknown cause. So the zero of these shifts is unsure by about that much, and those from the blank were mostly more negative than the measured ones.", "threshold_shift_of_all_cells_V": {"mean": -0.603, "standard_error": 0.077, "cells": 122, "mean_from_the_stack_with_no_layer": -0.338}, "r2SCAN": {"vacuum_step_hafnia_less_silica_eV": -1.576, "slab_gap_eV": 1.724, "highest_filled_state_shares": {"O": 0.81, "Si": 0.01, "Hf": 0.02, "Li": 0.0, "U": 0.16}, "lowest_empty_state_shares": {"O": 0.08, "Si": 0.0, "Hf": 0.0, "Li": 0.0, "U": 0.91}, "threshold_shift_V": 0.194, "largest_force_left_eV_per_angstrom": 0.08, "dopants": {"Li": {"effective_coordination_number": 3.4, "oxygen_bond_angstrom": 1.967, "share_of_its_oxygens_on_Si": 0.79, "share_of_its_oxygens_on_Hf": 0.79}, "U": {"effective_coordination_number": 4.05, "oxygen_bond_angstrom": 1.965, "share_of_its_oxygens_on_Si": 0.22, "share_of_its_oxygens_on_Hf": 0.44}}, "Si_O_Si_bridges": 37, "oxygens_on_one_Si": 22, "O_O_bonds": 0}, "structure_from_the_learned_potentials": {"cell_angstrom": [10.5, 10.5, 29.0], "elements": "O O O O O O O O Si O Si O O O Si O Si O O Si O Si O O Si Si Si O O O Si O O O Si O Si O O O Si O O O O O O O O Si Si Si Si O Si O O O O Si O O Si O Si O Si O O O Si Si Hf O O Hf Hf O O O O Hf O O O O O Hf O Hf O O O O Hf O O Hf O Hf O Hf O O O O O O Hf O O O O Hf Hf Hf O Hf O O Hf O O O Hf O Hf O O O Hf Hf O O Hf O Hf O O O Hf O Hf O Li O U O U O O Li O U O O O O O Li O U Li O O O", "tags": "0010101011011011001010000001111001010101011010001010001011110011101010112121222212122121111211212112121222112222121121221121221221221121111212111111111111111111111111", "positions_angstrom": [[5.346, 7.885, 5.507], [6.791, 5.822, 5.908], [7.922, 10.096, 10.318], [0.037, 2.566, 6.723], [7.647, 8.562, 12.258], [3.437, 4.273, 8.142], [0.155, 6.542, 11.732], [1.665, 0.792, 5.755], [1.701, 8.566, 16.501], [6.632, 1.856, 9.989], [1.586, 2.216, 6.517], [7.344, 4.643, 9.94], [4.81, 8.877, 12.421], [2.336, 8.826, 7.254], [7.902, 0.998, 9.505], [1.864, 3.282, 10.093], [7.77, 0.373, 6.356], [4.191, 5.452, 5.884], [1.318, 5.832, 13.953], [1.474, 7.513, 7.73], [8.06, 3.564, 12.411], [8.383, 5.905, 6.177], [7.542, 0.557, 7.952], [5.347, 9.317, 7.704], [9.937, 8.491, 5.967], [5.214, 8.133, 8.818], [2.143, 9.734, 5.893], [1.949, 10.164, 10.577], [6.402, 7.86, 9.9], [3.889, 8.376, 9.673], [0.032, 2.31, 15.573], [5.153, 6.782, 7.903], [8.458, 3.424, 8.043], [7.083, 6.1, 11.888], [2.932, 2.97, 8.957], [2.87, 2.904, 12.696], [5.375, 6.476, 6.306], [7.641, 0.865, 12.667], [8.534, 5.994, 7.803], [2.554, 7.302, 16.023], [9.028, 3.075, 6.545], [2.57, 9.809, 17.187], [9.978, 5.03, 9.635], [8.937, 9.77, 6.057], [2.37, 5.254, 11.66], [9.098, 7.178, 5.431], [3.725, 9.862, 5.452], [1.899, 6.135, 6.95], [5.618, 3.696, 11.571], [8.52, 4.809, 8.913], [8.269, 10.053, 11.918], [2.922, 4.879, 6.711], [5.168, 9.394, 6.075], [10.449, 7.977, 7.422], [0.632, 4.143, 18.801], [0.84, 8.941, 5.188], [8.884, 7.317, 10.178], [9.2, 1.801, 10.122], [5.442, 2.696, 14.558], [1.903, 3.707, 11.709], [6.382, 10.398, 5.642], [2.355, 1.893, 7.904], [7.486, 7.445, 11.029], [4.196, 2.34, 9.677], [7.057, 4.498, 11.544], [8.192, 1.866, 5.848], [5.333, 2.274, 10.8], [2.261, 3.598, 5.92], [1.149, 7.122, 9.319], [8.988, 4.465, 5.693], [10.342, 6.581, 10.17], [1.583, 6.418, 12.497], [3.859, 2.502, 23.386], [6.617, 7.48, 20.028], [2.57, 4.255, 23.756], [5.648, 7.306, 18.221], [1.193, 4.253, 22.287], [0.071, 9.504, 21.99], [7.851, 5.997, 21.796], [7.845, 9.498, 21.795], [8.053, 8.404, 15.226], [3.855, 9.502, 23.387], [1.64, 5.206, 18.005], [5.324, 6.002, 21.989], [5.01, 7.752, 23.808], [10.3, 1.683, 14.101], [2.597, 9.502, 21.804], [9.456, 1.984, 12.283], [3.98, 2.702, 17.948], [4.06, 2.364, 19.972], [5.629, 10.398, 14.637], [7.815, 7.75, 23.748], [5.912, 1.452, 19.934], [0.496, 1.097, 16.568], [1.192, 7.754, 22.288], [2.291, 7.843, 12.432], [2.564, 0.752, 23.758], [2.204, 9.175, 19.27], [1.579, 7.568, 20.274], [3.861, 6.002, 23.384], [8.764, 9.231, 18.0], [6.444, 4.253, 22.282], [1.034, 2.618, 18.55], [10.256, 7.754, 23.812], [5.011, 4.252, 23.809], [2.567, 7.755, 23.76], [0.58, 10.307, 19.639], [4.938, 5.502, 17.847], [9.104, 9.502, 23.379], [2.601, 6.006, 21.803], [0.073, 2.504, 21.99], [5.32, 9.504, 21.992], [9.988, 6.013, 16.242], [9.106, 2.503, 23.38], [8.471, 4.719, 16.724], [1.667, 5.439, 15.811], [5.007, 0.753, 23.811], [7.48, 2.55, 19.5], [7.814, 0.754, 23.744], [10.254, 0.753, 23.808], [9.403, 8.049, 16.561], [5.636, 8.459, 16.691], [7.817, 4.255, 23.757], [9.4, 7.593, 20.144], [6.437, 0.754, 22.279], [7.848, 2.511, 21.796], [9.233, 9.564, 19.853], [0.076, 6.005, 21.995], [10.258, 4.251, 23.81], [0.455, 8.907, 15.491], [1.19, 0.753, 22.286], [9.105, 6.001, 23.382], [9.489, 4.446, 18.697], [6.956, 3.292, 17.668], [6.44, 7.754, 22.278], [0.884, 8.175, 17.87], [2.795, 5.919, 19.675], [9.132, 3.0, 16.026], [4.809, 1.146, 11.858], [2.599, 2.5, 21.804], [8.198, 6.141, 19.769], [5.321, 2.504, 21.991], [2.341, 1.405, 17.43], [6.996, 4.369, 20.212], [10.213, 1.201, 18.364], [1.162, 3.463, 15.741], [4.012, 1.505, 13.849], [8.747, 1.068, 19.548], [6.012, 8.557, 14.576], [3.812, 7.666, 19.079], [3.608, 4.622, 15.661], [10.498, 3.139, 9.888], [5.782, 6.824, 14.327], [3.316, 9.428, 11.46], [7.704, 6.433, 17.805], [9.83, 10.363, 12.206], [3.309, 1.597, 15.697], [3.021, 0.714, 19.333], [0.35, 3.366, 11.941], [0.384, 10.186, 13.883], [2.726, 0.133, 13.36], [5.202, 3.936, 16.52], [7.075, 2.367, 13.704], [1.156, 4.563, 20.26], [6.794, 4.832, 15.645], [3.894, 4.315, 20.12]]}, "structure_after_r2SCAN": {"cell_angstrom": [10.5, 10.5, 29.0], "elements": "O O O O O O O O Si O Si O O O Si O Si O O Si O Si O O Si Si Si O O O Si O O O Si O Si O O O Si O O O O O O O O Si Si Si Si O Si O O O O Si O O Si O Si O Si O O O Si Si Hf O O Hf Hf O O O O Hf O O O O O Hf O Hf O O O O Hf O O Hf O Hf O Hf O O O O O O Hf O O O O Hf Hf Hf O Hf O O Hf O O O Hf O Hf O O O Hf Hf O O Hf O Hf O O O Hf O Hf O Li O U O U O O Li O U O O O O O Li O U Li O O O", "tags": "0010101011011011001010000001111001010101011010001010001011110011101010112121222212122121111211212112121222112222121121221121221221221121111212111111111111111111111111", "positions_angstrom": [[5.346, 7.885, 5.507], [6.791, 5.822, 5.908], [7.982, 10.069, 10.31], [0.037, 2.566, 6.723], [7.661, 8.549, 12.261], [3.437, 4.273, 8.142], [0.176, 6.588, 11.714], [1.665, 0.792, 5.755], [1.38, 8.774, 16.613], [6.56, 1.746, 10.01], [1.586, 2.216, 6.517], [7.337, 4.607, 9.933], [4.86, 8.825, 12.447], [2.336, 8.826, 7.254], [7.879, 0.974, 9.509], [1.864, 3.346, 10.09], [7.77, 0.373, 6.356], [4.191, 5.452, 5.884], [1.102, 6.004, 14.044], [1.474, 7.513, 7.73], [7.956, 3.58, 12.434], [8.383, 5.905, 6.177], [7.542, 0.557, 7.952], [5.347, 9.317, 7.704], [9.937, 8.491, 5.967], [5.214, 8.133, 8.818], [2.143, 9.734, 5.893], [1.995, 10.234, 10.731], [6.404, 7.885, 9.894], [3.905, 8.427, 9.697], [-0.289, 2.514, 15.662], [5.153, 6.782, 7.903], [8.458, 3.424, 8.043], [6.991, 6.096, 11.855], [2.932, 2.97, 8.957], [2.727, 2.773, 12.686], [5.375, 6.476, 6.306], [7.539, 0.849, 12.635], [8.534, 5.994, 7.803], [2.21, 7.477, 16.187], [9.028, 3.075, 6.545], [2.232, 10.035, 17.281], [9.976, 5.026, 9.641], [8.937, 9.77, 6.057], [2.336, 5.204, 11.872], [9.098, 7.178, 5.431], [3.725, 9.862, 5.452], [1.899, 6.135, 6.95], [5.556, 3.665, 11.535], [8.52, 4.809, 8.913], [8.242, 10.054, 11.924], [2.922, 4.879, 6.711], [5.168, 9.394, 6.075], [10.449, 7.977, 7.422], [0.24, 4.35, 18.91], [0.84, 8.941, 5.188], [8.858, 7.275, 10.188], [9.132, 1.835, 10.137], [5.216, 2.879, 14.478], [1.832, 3.682, 11.721], [6.382, 10.398, 5.642], [2.355, 1.893, 7.904], [7.461, 7.442, 11.032], [4.152, 2.288, 9.697], [6.978, 4.498, 11.519], [8.192, 1.866, 5.848], [5.28, 2.209, 10.826], [2.261, 3.598, 5.92], [1.142, 7.117, 9.313], [8.988, 4.465, 5.693], [10.335, 6.582, 10.161], [1.539, 6.444, 12.572], [3.374, 2.746, 23.519], [6.153, 7.68, 20.092], [2.085, 4.5, 23.889], [5.213, 7.47, 18.26], [0.709, 4.498, 22.42], [-0.413, 9.749, 22.123], [7.366, 6.242, 21.929], [7.361, 9.743, 21.928], [7.875, 8.693, 15.321], [3.371, 9.746, 23.52], [1.242, 5.427, 18.131], [4.84, 6.247, 22.122], [4.525, 7.996, 23.941], [10.021, 1.857, 14.198], [2.113, 9.747, 21.937], [9.349, 2.034, 12.29], [3.598, 2.981, 18.133], [3.599, 2.621, 20.144], [5.539, 10.596, 14.722], [7.331, 7.995, 23.881], [5.463, 1.672, 20.102], [0.179, 1.309, 16.668], [0.708, 7.999, 22.421], [2.352, 7.817, 12.478], [2.08, 0.997, 23.891], [1.813, 9.427, 19.388], [1.156, 7.832, 20.4], [3.377, 6.246, 23.517], [8.384, 9.43, 18.128], [5.96, 4.498, 22.414], [0.7, 2.841, 18.655], [9.772, 7.999, 23.945], [4.527, 4.497, 23.942], [2.083, 8.0, 23.893], [0.161, 10.502, 19.756], [4.626, 5.631, 17.919], [8.62, 9.746, 23.512], [2.117, 6.25, 21.936], [-0.411, 2.749, 22.123], [4.836, 9.749, 22.124], [9.636, 6.175, 16.347], [8.621, 2.748, 23.513], [8.106, 4.898, 16.85], [1.308, 5.641, 15.923], [4.523, 0.998, 23.944], [7.04, 2.743, 19.649], [7.33, 0.999, 23.877], [9.77, 0.998, 23.941], [9.108, 8.226, 16.745], [5.267, 8.538, 16.656], [7.332, 4.5, 23.89], [8.939, 7.82, 20.332], [5.953, 0.998, 22.412], [7.363, 2.756, 21.929], [8.804, 9.783, 19.983], [-0.408, 6.25, 22.128], [9.774, 4.496, 23.943], [0.141, 9.084, 15.6], [0.706, 0.998, 22.419], [8.621, 6.246, 23.515], [9.097, 4.619, 18.772], [6.564, 3.424, 17.781], [5.955, 7.998, 22.411], [0.526, 8.404, 17.972], [2.327, 6.176, 19.826], [8.814, 3.22, 16.102], [4.74, 1.109, 11.917], [2.115, 2.744, 21.938], [7.729, 6.383, 19.898], [4.837, 2.749, 22.124], [2.029, 1.642, 17.482], [6.588, 4.587, 20.325], [9.872, 1.421, 18.517], [0.864, 3.643, 15.851], [3.919, 1.556, 13.955], [8.346, 1.299, 19.708], [5.896, 8.726, 14.616], [3.389, 7.85, 19.135], [3.285, 4.82, 15.784], [10.478, 3.122, 9.876], [5.831, 6.984, 14.35], [3.364, 9.433, 11.529], [7.352, 6.648, 17.895], [9.777, 10.43, 12.288], [3.192, 1.891, 15.858], [2.622, 0.949, 19.434], [0.27, 3.365, 11.906], [-0.028, 10.306, 14.104], [2.801, 0.067, 13.6], [4.819, 4.021, 16.634], [6.906, 2.367, 13.65], [0.691, 4.792, 20.387], [6.372, 4.961, 15.808], [3.442, 4.571, 20.289]]}, "run_times": ["melt and quench of 2 cells with the learned potential PET-MAD, 64 runs (166 atoms): 2,204 to 5,526 s each on 4 vCPUs (AMD EPYC, Intel Xeon).", "r²SCAN relaxation, 127 runs (166 atoms): 460 to 5,782 s each on 16 vCPUs (AMD EPYC, Intel Xeon).", "HSE06 single point, 4 runs (166 atoms): 668 to 1,312 s each on 16 vCPUs (AMD EPYC, Intel Xeon)."]}